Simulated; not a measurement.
{"formula": "Ba5In2Bi", "space_group": "I4/mcm", "property": "a calculation that gave no result", "of": {"calculation": "magnetocrystalline anisotropy", "settings": {"functional": "r2SCAN", "self-consistent": false}}, "method": {"name": "magnetocrystalline anisotropy, for the crystal as relaxed in r²SCAN", "program": "dft"}, "caution": "The crystal's structure or ground state is in some doubt; see the notes after the results.", "structure": {"cell": {"a": 9.303, "c": 16.476}, "sites": [["Ba", "4c", 0, 0, 0], ["Ba", "16l", 0.1768, 0.6768, 0.1451], ["In", "8h", 0.3889, 0.8889, 0], ["Bi", "4a", 0, 0, 0.25]], "relaxed_in": "r²SCAN", "starting_structure": "a calculated one from the Alexandria database"}, "ground_state": {"method": "r²SCAN", "program": "dft", "energy_above_hull_meV_per_atom": 7, "magnetic_order": "ferromagnetic", "kind_of_order_is_decided_in_this_method": false}, "notes_on_the_results": {"notes": ["The anisotropy is not settled, since the spins' response to spin–orbit coupling could not be solved.", "The remaining notes are on the crystal's structure and ground state.", "The magnetic order is undecided, since the lowest states are too close to rank with confidence. DFT often gives a metal weak moments that the real one lacks, so this one's may not be real."]}, "run_times": {"this_calculation": ["r²SCAN single point with force-theorem magnetic anisotropy, stopped by an error (16 atoms, 75 k-points, spin-polarised): 74 s on 16 vCPUs (AMD EPYC)."]}}